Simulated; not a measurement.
{"formula": "Gd2WO6", "space_group": "P2_12_12_1", "property": "electric field gradients and quadrupole couplings", "method": {"name": "r²SCAN", "program": "dft", "known_error": "In our tests on 74 crystals, none a known magnet or with a U, 83 quadrupole couplings lay typically 10% from the measured ones, but small ones can be far off, and in four salts with nearly degenerate d orbitals Fe's Mössbauer splittings were mostly 1.6 to 3 times too large."}, "notes": ["The gradients are for atoms at rest. Vzz is the tensor's principal value of largest size. A coupling is the size of eQVzz/h, for the isotope's tabulated quadrupole moment Q (Stone, IAEA, INDC(NDS)-0833, 2021). A site's number counts its element's sites in the structure's order.", "Spin–orbit coupling is left out, which can move the gradients at and beside Gd and W. In our tests it moved some heavy elements' by next to nothing, and Bi's in Bi₂Se₃ by over half.", "The gradient at Gd1 and Gd2 is less sure than the known error says: in our tests on three metals, Gd's was 0.4 to 1.6 times the measured one.", "We haven't compared a gradient at W with measurement, so the known error doesn't cover it.", "The gradients are those of the magnetic state, whose order, uneven filling of the orbitals or slight distortion can give a site a gradient or an asymmetry that the structure's symmetry forbids. Where it makes a site's atoms differ, the largest is given. An NQR line leaves out the hyperfine field of that order, which would split it.", "The remaining notes are on the crystal's structure and ground state.", "A real form can lie above another if it is made at high pressure or temperature. DFT can also misrank two forms, as r²SCAN puts rutile above anatase, and hcp Co above bcc.", "In a wide-gap oxide of Ti, V, Nb, Ta, Mo or W, the gap in r²SCAN is typically 0 to 15% below the measured edge of absorption, by our tests.", "r²SCAN can choose the wrong magnetic order, or give one to a crystal that really has none."], "caution": "Some of these results are doubtful; see the notes after them.", "values": {"sites": {"Gd1": {"Vzz_1e21_V_per_m2": 13.7, "asymmetry": 0.88, "isotope": "155Gd", "quadrupole_coupling_size_MHz": 420, "highest_NQR_line_MHz": 236}, "Gd2": {"Vzz_1e21_V_per_m2": -9.95, "asymmetry": 0.59, "isotope": "155Gd", "quadrupole_coupling_size_MHz": 306, "highest_NQR_line_MHz": 161}, "W": {"Vzz_1e21_V_per_m2": 14.3, "asymmetry": 0.63}, "O1": {"Vzz_1e21_V_per_m2": -2.4, "asymmetry": 0.78, "Vzz_axis": "at 90° to its shortest bond (to W)", "isotope": "17O", "quadrupole_coupling_size_MHz": 1.49, "highest_NQR_line_MHz": 0.409}, "O2": {"Vzz_1e21_V_per_m2": -0.98, "asymmetry": 0.93, "Vzz_axis": "at 51° to its shortest bond (to W)", "isotope": "17O", "quadrupole_coupling_size_MHz": 0.604, "highest_NQR_line_MHz": 0.162}, "O3": {"Vzz_1e21_V_per_m2": -3.62, "asymmetry": 0.63, "Vzz_axis": "at 77° to its shortest bond (to W)", "isotope": "17O", "quadrupole_coupling_size_MHz": 2.24, "highest_NQR_line_MHz": 0.629}, "O4": {"Vzz_1e21_V_per_m2": 0.95, "asymmetry": 0.85, "Vzz_axis": "at 84° to its shortest bond (to W)", "isotope": "17O", "quadrupole_coupling_size_MHz": 0.587, "highest_NQR_line_MHz": 0.159}, "O5": {"Vzz_1e21_V_per_m2": 2.02, "asymmetry": 0.68, "Vzz_axis": "at 12° to its shortest bond (to W)", "isotope": "17O", "quadrupole_coupling_size_MHz": 1.25, "highest_NQR_line_MHz": 0.349}, "O6": {"Vzz_1e21_V_per_m2": 1.67, "asymmetry": 0.77, "Vzz_axis": "at 13° to its shortest bond (to W)", "isotope": "17O", "quadrupole_coupling_size_MHz": 1.04, "highest_NQR_line_MHz": 0.285}}}, "structure": {"cell": {"a": 5.285, "b": 9.15, "c": 10.016}, "sites": [["Gd", "4a", 0.0218, 0.1037, 0.4648], ["Gd", "4a", 0.0342, 0.2194, 0.8712], ["W", "4a", 0.0405, 0.4954, 0.3482], ["O", "4a", 0.077, 0.8464, 0.0288], ["O", "4a", 0.173, 0.9518, 0.2924], ["O", "4a", 0.1872, 0.6364, 0.8201], ["O", "4a", 0.1897, 0.6383, 0.2379], ["O", "4a", 0.226, 0.112, 0.0668], ["O", "4a", 0.2495, 0.5898, 0.492]], "relaxed_in": "r²SCAN", "starting_structure": "a calculated one from the Materials Project"}, "ground_state": {"method": "r²SCAN", "program": "dft", "energy_above_hull_meV_per_atom": 8, "magnetic_order": "antiferromagnetic", "kind_of_order_is_decided_in_this_method": false}, "notes_on_the_results": {"notes": ["By Löwdin's projections, O1's p orbital along the axis of Vzz holds 1.67 electrons, and the two across it 1.64 each on average; O3's p orbital along the axis of Vzz holds 1.71 electrons, and the two across it 1.62 each on average; O5's p orbital along the axis of Vzz holds 1.61 electrons, and the two across it 1.68 each on average. These counts move charge from anions to cations, so they compare only between sites with like neighbours, and to about 0.03 electron. So small an imbalance says little about the gradient.", "Where the asymmetry is near 1, Vzz's sign and axis say little.", "The remaining notes are on the crystal's structure and ground state.", "The crystal lies 8 meV per atom above another structure of this formula, one built by analogy with a form of Sm₂WO₆, in space group P2/c.", "The magnetic order is undecided, since the lowest states are too close to rank with confidence."]}, "run_times": {"this_property": ["r²SCAN single point with electric field gradients (36 atoms, 90 k-points, spin-polarised): 2.5 min on 16 vCPUs (AMD EPYC).", "r²SCAN single point (36 atoms, 90 k-points, spin-polarised): 3.0 min on 16 vCPUs (AMD EPYC).", "Together these used 88 vCPU-minutes."]}}